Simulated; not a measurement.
{"formula": "BaCu(TeO3)2", "space_group": "C2/c", "property": "relaxed structure and formation energy", "method": {"name": "r²SCAN", "program": "dft", "known_error": "On oxides and halides in our tests, it missed measured formation enthalpies by 0.07 eV per atom and volumes by 1% on average. Its competing phases and elements may have used any of our builds. Put on one zero, their energies agreed within 0.13 meV per atom in nine of ten, but about one magnetic run in fifty ended in another state."}, "notes": ["The values with spin–orbit coupling rest on a further run, with no atom moved and the spins started along c. All the others leave it out.", "The hull is built from a list of measured and predicted phases of these elements, in the same method. Most of those were relaxed by a learned potential and then loosely by DFT, which in a few left the potential's cell as it was.", "In our tests the cohesive energies of 22 transition metals missed by 0.4 eV per atom on average, and a compound carries its elements' errors in proportion.", "A label such as O1 counts that element's sites, in the structure's order.", "The formation energy is relative to bcc Ba, fcc Cu, trigonal Te and O₂ molecules.", "Our list of phases has no other structure of this formula, so none was compared.", "r²SCAN binds monovalent Cu in oxides too weakly against divalent Cu and the metal, by about 0.1 eV for each Cu atom in our test against measurement. So it makes Cu₂O unstable against CuO and Cu, though the real one is stable.", "Its gap is called direct or indirect in the zone of the magnetic cell, which is twice as large as the crystal's primitive cell and folds its bands.", "r²SCAN can choose the wrong magnetic order, or give one to a crystal that really has none."], "caution": "Some of these results are doubtful; see the notes after them.", "structure": {"cell": {"a": 8.372, "b": 5.297, "c": 16.097, "beta": 90.08}, "sites": [["Ba", "4e", 0, 0.0359, 0.25], ["Cu", "4a", 0, 0, 0], ["Te", "8f", 0.1519, 0.4985, 0.4153], ["O", "8f", 0.0503, 0.187, 0.9016], ["O", "8f", 0.0342, 0.2964, 0.0709], ["O", "8f", 0.1882, 0.4373, 0.3042]], "relaxed_in": "r²SCAN", "before_relaxation": {"source": "a calculated one from the Open Quantum Materials Database", "space_group": "C2/c", "cell": {"a": 8.102, "b": 5.351, "c": 15.626, "beta": 90.49}, "sites": [["Ba", "4e", 0, 0.0404, 0.25], ["Cu", "4a", 0, 0, 0], ["Te", "8f", 0.1491, 0.4981, 0.4147], ["O", "8f", 0.0294, 0.1989, 0.9009], ["O", "8f", 0.0439, 0.2884, 0.0751], ["O", "8f", 0.1868, 0.4458, 0.2992]]}}, "values": {"formation_energy_eV_per_atom": -1.522, "energy_above_hull_meV_per_atom": 21, "cohesive_energy_eV_per_atom": 4.27, "band_gap_eV": 1.79, "gap_is_direct": false, "least_direct_gap_eV": 1.81, "density_g_per_cm3": 5.14, "volume_Å3_per_atom": 17.85, "magnetic_order": "antiferromagnetic", "kind_of_order_is_decided_in_this_method": true, "net_moment_μB_per_formula_unit": 0.0, "formation_energy_with_spin_orbit_eV_per_atom": -1.513, "band_gap_with_spin_orbit_eV": 1.79, "dimensions_of_bonding": 3, "is_polar": false, "nearest_neighbours_Å": {"Te–O": 1.84, "Cu–O": 1.92, "Ba–O": 2.74}, "neighbours": {"Ba": "8 O (6 at 2.74 to 2.80 and 2 at 3.21 Å) [2 more O at 3.65 Å]", "Cu": "4 O (2 at 1.92 and 2 at 1.96 Å) [CuO₄ square]", "Te": "3 O (1 at 1.84, 1 at 1.88 and 1 at 1.90 Å) [TeO₃ trigonal pyramid]", "O1": "1 Te at 1.88 Å, 1 Cu at 1.92 Å (Te–O–Cu 117°) and 1 Ba at 2.74 Å", "O2": "1 Te at 1.90 Å, 1 Cu at 1.96 Å (Te–O–Cu 113°) and 1 Ba at 3.21 Å", "O3": "1 Te at 1.84 Å and 2 Ba at 2.79 and 2.80 Å"}, "lowest_mixture_of_other_formulas": [{"formula": "BaTe3O7", "space_group": "P2_1/c", "share_of_atoms": 0.44, "formation_energy_eV_per_atom": -1.562, "structure_is_from": "the Materials Project"}, {"formula": "Ba3Te4O11", "space_group": "P-1", "share_of_atoms": 0.36, "formation_energy_eV_per_atom": -1.95, "structure_is_from": "the Materials Project"}, {"formula": "CuO", "space_group": "C2/c", "share_of_atoms": 0.2, "formation_energy_eV_per_atom": -0.771, "structure_is_from": "the Materials Project"}], "energy_above_that_mixture_meV_per_atom": 21}, "notes_on_the_results": {"notes": ["DFT reaches this structure both by itself and after a learned potential has taken the relaxation's first steps. No distortion of lower symmetry was looked for, except any that an order of spins or orbitals brings, so the crystal may be unstable against one.", "Through its 8 O, Ba shares edges with 2 Cu and 2 Te, and corners with 4 Ba and 4 Te. Through its 4 O, Cu shares edges with 2 Ba, and corners with 4 Te. Through its 3 O, Te shares an edge with 1 Ba, and corners with 2 Ba and 2 Cu.", "Without a U, the gap in r²SCAN of a compound with moments on an open d shell can be several times too narrow."]}, "run_times": {"relaxation_and_ground_state": ["The learned potential PET-MAD, first guess at the structure, which DFT may not use (20 atoms): 18 s on 4 vCPUs (AMD EPYC).", "r²SCAN single point, 7 runs (20 atoms): from 14 s (24 k-points, spin-polarised, light settings) to 38 s (36 k-points, spin-polarised, light settings) on 4 vCPUs (AMD EPYC), summing to 3.1 min.", "r²SCAN single point, 14 runs (spin-polarised): from 10 s (40 atoms, 12 k-points, light settings) to 1.9 min (80 atoms, 30 k-points) on 16 vCPUs (AMD EPYC), summing to 7.1 min.", "r²SCAN relaxation, 2 runs (20 atoms, 24 k-points, spin-polarised, 7 steps): 18 to 20 s each on 16 vCPUs (AMD EPYC).", "r²SCAN single point with band energies, 3 runs (40 atoms, spin-polarised): from 27 s (8 k-points, bands at 13 k-points) to 1.9 min (60 k-points, bands at 61 k-points) on 16 vCPUs (AMD EPYC), summing to 4.2 min.", "r²SCAN+SOC single point with band energies (40 atoms, 8 k-points, bands at 13 k-points): 9.8 min on 16 vCPUs (AMD EPYC).", "Together these used 6.0 vCPU-hours."]}}